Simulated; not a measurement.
{"what": "Modifying a surface, as before an etch: O replaced by 2 Cl, on a rearranged form of bare monoclinic HfO₂(001)", "coverage": "1 exchange in the cell, which is 0.9 per nm², or 1/4 for each (1×1) cell of the unreconstructed face", "series": "The coverage changes, through 1, 3 and 6 in the cell.", "method": "Plane-wave PAW DFT in our DFT code, with a smooth cutoff centred on 570 eV, a Γ-centred 2×2 mesh, a dipole correction, and Gaussian smearing of 0.02 eV, extrapolated to zero. Slabs and gases were relaxed in r²SCAN+rVV10. RPBE, rev-vdW-DF2 and HSE06 are single points on the r²SCAN+rVV10 structures and lattice, and of those only rev-vdW-DF2 has dispersion. The cell keeps the untreated lattice, so a modified layer can be strained. Energies have no zero-point, thermal or spin–orbit terms, and none is a barrier. Each slab's energy had a search for lower electronic states, spin-polarised ones included (a lighter one in HSE06). Each gas is the lowest of a few shapes, in each functional's own lowest spin, which needn't be the measured ground state.", "starting_surface": "Hf₃₂O₆₄, over 105.5 Å². The slab was cut from the bulk crystal, with 4 trilayers, of which the lowest is held. Its back is bare and relaxed. All that, and any count in its name, describes the surface as it was first made. A further search with nothing added, on learned potentials and then in DFT, found a rearranged form, which is the start here. Its energy against the first, in eV a cell, is -0.35 in r²SCAN+rVV10, -0.07 in RPBE and -0.15 in rev-vdW-DF2. Back bonds broken: 2 Hf–O. New ones: 2 Hf–O. A real surface needn't have this form.", "search": "Basin hopping with short anneals, on the learned potentials PET-MAD-XS and PET-MAD-S (1.6), which have no spin, tried 4,911 structures, with the added atoms on the surface, in its bonds and beneath it. The lowest from a search that began on the surface as it was first made was a start and a candidate too. The lowest structures on like materials and with other added elements were also tried here, first on a learned potential. The surface's own atoms could move, but none was added or lost beyond the exchange, which fixes only the net composition. A structure didn't count if a molecule had come off, if two like added atoms had bonded, if one lay among the held atoms, or if it stood over 6 Å above the starting top. DFT calculated 17 of them and relaxed 7, with PET-MAD-S choosing the optimiser's steps. The lowest in this cell needn't be the real surface's form, nor one that it can reach.", "known_errors": "This surface's values haven't been checked against measurements. On elemental metals, r²SCAN+rVV10 overbound 14 measured adatoms by a mean 12% of their bonds (0.41 eV), and RPBE erred by 5%. Against nine measured enthalpies of reactions among main-group gases, the bare electronic energies were off by a mean 2% (0.16 eV) in r²SCAN+rVV10, 8% in RPBE, 5% in rev-vdW-DF2 and 2% in HSE06. Against four of tungsten's fluorides, which also lack spin–orbit coupling, r²SCAN+rVV10 overbound by a mean 7% (0.9 eV). Removal energies haven't been checked against measurements, and aren't etch rates. They can jump by several eV between coverages, with how well the hole heals. Of about 1,600 whose remaining atoms another calculation also reached, a fifth were over 10% lower with the rest in its lowest known form. RPBE's removal energies can be far below the others'. In one test each on Si, TiN and HfO₂, relaxing the slabs in RPBE at its own volume raised them by 1, 5 and 19% (up to 0.65 eV), which closed under a fifth of that difference. A second search, twice as hard and from another seed, ended over 0.05 eV a cell above or below the first in 3 of 78 plain overlayers, and in 33 of 76 rebuilt layers. Those 33 differed by a median 3% of the mean reaction energy (0.04 eV), and four by over 10%. On the same structures and one k-point, VASP differed from our DFT code by a mean 0.7% in both 173 reaction energies (0.01 eV) and 100 removal energies (0.03 eV).", "lowest_structure_in_r²SCAN+rVV10": "The added atoms lie on the surface, and break none of its back bonds.", "reaction_energies_eV (negative is downhill)": [{"reaction": "O(surface) + 2 HCl(g) → 2 Cl(surface) + H₂O(g)", "mean_from_the_starting_surface": {"r²SCAN+rVV10": -3.01, "RPBE": -2.08, "rev-vdW-DF2": -2.7, "HSE06": -2.59}, "methods_on_its_sign": "they agree"}, {"reaction": "O(surface) + Cl₂(g) → 2 Cl(surface) + 1/2 O₂(g)", "mean_from_the_starting_surface": {"r²SCAN+rVV10": -2.45, "RPBE": -1.53, "rev-vdW-DF2": -2.0, "HSE06": -1.94}, "methods_on_its_sign": "they agree"}], "the_modified_layer": {"about": "All in r²SCAN+rVV10, as means over each group. For the surface's own atoms, two numbers are the values before and after the modification. Bonds are judged by distance. A back bond joins two of the starting surface's atoms, other than H and terminal groups, and counts as broken once it's 25% longer or another atom has gone into it. ICOHP (more negative for a stronger covalent bond, and not a bond energy) and the bond order ICOBI come from our DFT code's own, still provisional projection, and compare only between bonds of the same elements. Bader's charges are left out where their basins are in doubt. Löwdin's depend on the projection, and show only trends.", "added_atoms": [{"atoms": "1 Cl, bonded to 2 Hf", "height_over_those_Å": 1.22, "Bader_charge_e": -0.72, "Löwdin_charge_e": -0.31, "Cl–Hf": {"length_Å": 2.627, "range_Å": [2.57, 2.68], "ICOHP_eV": -3.29, "ICOBI": 0.47}}, {"atoms": "1 Cl, bonded to 1 Hf", "height_over_those_Å": 1.72, "Bader_charge_e": -0.68, "Löwdin_charge_e": -0.31, "Cl–Hf": {"length_Å": 2.386, "ICOHP_eV": -5.5, "ICOBI": 0.86}}], "lowest_and_highest_added_atom_over_the_starting_top_Å": [0.12, 0.81], "mean_distance_to_the_nearest_like_added_atom_Å": {"Cl": 3.68}, "the_surface's_atoms": [{"atoms": "3 Hf, bonded to 1 Cl of the added atoms", "rise_Å": 0.02, "Bader_charge_e": [2.66, 2.64], "change_of_Löwdin_charge_e": -0.08, "back_bonds_an_atom": {"before": 5.3, "kept": 4.7, "lost_in_the_exchange": 0.7}, "kept_back_bonds": {"to": "O", "length_Å": [2.088, 2.074], "ICOHP_eV": [-5.12, -5.28], "ICOBI": [0.647, 0.67]}}], "broken_back_bonds_in_the_cell": 0}, "levels_eV": {"about": "The edges are the highest filled and lowest empty levels on the mesh, from the vacuum over the top face. The whole slab's are often states of its untreated back, so the upper half's take only levels with a third or more of their weight above about the starting slab's middle, and can jump by 1 eV or more as a level crosses that share. They are a thin slab's, which may be surface states, and aren't the bulk's ionisation energy or electron affinity.", "edges": {"r²SCAN+rVV10": {"before": {"whole_slab": [-7.71, -3.46], "upper_half": [-8.09, -3.24]}, "after": {"whole_slab": [-8.04, -3.79], "upper_half": [-8.2, -3.45]}}, "HSE06": {"before": {"whole_slab": [-8.45, -3.1], "upper_half": [-8.83, -2.92]}, "after": {"whole_slab": [-8.79, -3.44], "upper_half": [-8.91, -3.06]}}}, "rise_of_the_vacuum_level_over_the_held_atoms'_potential": {"r²SCAN+rVV10": 0.33, "RPBE": 0.34, "rev-vdW-DF2": 0.3, "HSE06": 0.34}}, "other_structures": {"others_that_r²SCAN+rVV10_relaxed_to_within_0.01_to_0.2_eV_a_cell": 1, "some_with_other_sites_or_bonds (which needn't be the next lowest)": [{"r²SCAN+rVV10_energy_above_this_one_eV_a_cell": 0.04, "added_atoms": "1 Cl bonded to 1 Hf; 1 Cl bonded to 2 Hf. Broken bonds of the surface's own: 1. New ones: 1."}]}, "structure": {"about": "Relaxed in r²SCAN+rVV10, in Cartesian Å, and without its 56 deepest atoms.", "cell": [[10.179, 0.0, 0.0], [0.0, 10.368, 0.0], [0.0, 0.0, 29.0]], "added": ["Cl 9.25 9.25 12.84", "Cl 5.63 9.40 12.15"], "others": ["O 2.66 1.86 12.00", "O 7.63 1.75 11.99", "O 2.86 6.46 11.91", "O 7.84 6.43 11.91", "O 2.19 9.41 11.89", "O 0.36 4.19 11.77", "O 5.45 4.17 11.76", "Hf 3.50 0.32 11.14", "Hf 8.74 0.45 11.12", "Hf 9.18 5.37 10.97", "Hf 4.08 5.34 10.94", "Hf 1.48 2.89 10.83", "Hf 6.51 2.86 10.79", "Hf 1.97 7.85 10.77", "Hf 6.97 7.74 10.71", "O 0.01 1.56 10.39", "O 0.19 6.84 10.38", "O 5.05 1.56 10.33", "O 5.32 6.71 10.25", "O 8.30 9.15 9.89", "O 8.16 3.94 9.86", "O 3.07 3.91 9.84", "O 3.37 9.07 9.65", "O 2.67 1.25 9.41", "O 7.81 1.30 9.35", "O 8.01 6.50 9.31", "O 2.92 6.46 9.29", "O 0.88 8.87 9.08", "O 0.69 3.70 8.97", "O 6.02 8.73 8.94", "O 5.78 3.68 8.94", "Hf 4.27 2.33 8.51", "Hf 9.55 7.67 8.51", "Hf 9.38 2.37 8.47", "Hf 4.40 7.63 8.41", "Hf 7.14 10.13 8.10", "Hf 2.06 4.96 8.10", "Hf 7.14 4.96 8.09", "Hf 2.09 10.11 8.08"]}, "run_times": ["r²SCAN+rVV10 relaxation of the starting surface in our DFT code, with other functionals' single points, 2 runs (96 atoms): 621 to 896 s each on 16 vCPUs (AMD EPYC).", "r²SCAN+rVV10 relaxations of a gas in our DFT code, with other functionals' single points, 4 runs (2 to 3 atoms): 93 to 800 s each on 8 vCPUs (AMD EPYC).", "relaxations with the treatment undone, on the learned potential PET-MAD-S (1.6): 121 s on 16 vCPUs (Intel Xeon).", "HSE06 single points in our DFT code, from r²SCAN+rVV10's states, 2 runs (96 to 97 atoms): 1,056 to 2,019 s each on 32 vCPUs (AMD EPYC, Intel Xeon).", "basin hopping on the learned potentials PET-MAD-XS and PET-MAD-S (1.6), 2 runs (97 atoms): 1,397 to 1,695 s each on 16 vCPUs (AMD EPYC).", "r²SCAN+rVV10 relaxations of a coverage's candidates in our DFT code, with other functionals' single points (97 atoms): 1,623 s on 16 vCPUs (AMD EPYC).", "relaxations with a learned potential, and not DFT, 2 runs (97 atoms): 1 to 2 s each on one shared H100.", "a look for atoms to remove, on the learned potential PET-MAD-S (1.6): 1 s on 16 vCPUs (AMD EPYC)."]}